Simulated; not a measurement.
{"formula": "Ba3CaSi2", "space_group": "Ibam", "property": "dielectric response", "method": {"name": "r²SCAN perturbation theory, at 0 K", "program": "dft", "known_error": "In our tests against measurements, in r²SCAN, electronic permittivities were typically 5% off (81 crystals)."}, "caution": "Some of these results are doubtful; see the notes after them.", "values": {"static_permittivity": null, "electronic_permittivity": null, "ionic_permittivity": null, "refractive_index": null, "principal_refractive_indices": null, "birefringence": null, "reflectance_below_the_gap": null, "electronic_polarisability_Å3_per_formula_unit": null, "static_permittivity_tensor": null, "electronic_permittivity_tensor": null, "born_charges_e": null, "infrared_active_frequencies_cm-1": null, "permittivity_that_each_adds": null, "other_optical_frequencies_cm-1": null, "highest_polar_longitudinal_frequency_cm-1": null}, "structure": {"cell": {"a": 7.693, "b": 16.066, "c": 7.276}, "sites": [["Ba", "4a", 0, 0, 0.25], ["Ba", "8j", 0.204, 0.313, 0], ["Ca", "4b", 0.5, 0, 0.25], ["Si", "8j", 0.2225, 0.6131, 0]], "relaxed_in": "r²SCAN", "starting_structure": "a calculated one from the Alexandria database"}, "ground_state": {"method": "r²SCAN", "program": "dft", "energy_above_hull_meV_per_atom": 44, "magnetic_order": "none"}, "notes_on_the_results": {"notes": ["The numbers that follow are only as calculated, and are too unsure to count as results. In r²SCAN the least direct gap is only 0.15 eV, under our limit of 0.3 eV, below which the response to a field may not be converged.", "Electronic permittivity ε∞, with the ions held: 17.15 along a, 14.69 along b and 16.05 along c, with a mean of 15.96. Well below the gap and above the vibrations, the mean gives a refractive index of 3.995, and the birefringence is 0.309. The least direct gap is only 0.15 eV in r²SCAN, whose gaps are usually too narrow, so the electronic permittivity and the figures that grow with it may be too large. In our tests r²SCAN's ε∞ was 7% above measurement in GaAs, but 29% in Cu₂O, whose band edge has d states.", "Born charges in e, as means over directions: Ba1 +1.15 (principal values +0.97, +1.15 and +1.32), Ba2 +2.59 (principal values +2.15, +2.56 and +3.05), Ca +1.80 (principal values +1.65, +1.79 and +1.97), Si −4.07.", "Static permittivity, with the ions free and the cell held: 36.7 along a, 23.0 along b and 64.9 along c, with a mean of 41.6. Of the 25.6 that the ions add to the mean permittivity, 13.2 comes from the vibration at 35 cm⁻¹ (kinetic energy 84% Ba and 12% Si), 2.42 from that at 48 cm⁻¹ (77% Ba, 12% Ca and 12% Si) and 2.08 from that at 183 cm⁻¹ (58% Si and 38% Ca). The polar vibrations' mean frequency, weighted by what each adds and taken over inverse squares, is 45 cm⁻¹.", "Optical vibrations at Γ, without the longitudinal shift, run from 35 to 229 cm⁻¹, and number 33. The lowest optical vibration's kinetic energy is 84% Ba and 12% Si, and the highest one's 100% Si. With the field that a long polar wave brings, the highest frequency in any direction is 247 cm⁻¹, and that vibration's kinetic energy is 83% Si and 12% Ca.", "The remaining notes are on the crystal's structure and ground state.", "In r²SCAN, a gap as narrow as this crystal's is often half the real one, or less."]}, "run_times": {"this_property": ["r²SCAN DFPT Γ-point phonons, permittivity and Born charges with their ground state (12 atoms, 96 k-points, 384-point k-mesh for the density and further k-points of its own for the field's response): 3.9 min on 16 vCPUs (Intel Xeon).", "r²SCAN DFPT Γ-point phonons with their ground state (12 atoms, 360 k-points): 2.2 min on 16 vCPUs (Intel Xeon).", "Together these used 97 vCPU-minutes."]}}